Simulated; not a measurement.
{"formula": "Bi4Ge3O12", "space_group": "I-43d", "property": "Seebeck coefficient against doping and temperature", "of": {"carriers": "holes"}, "method": {"name": "Boltzmann equation at a constant relaxation time, on r²SCAN's bands with spin–orbit coupling", "program": "The DFT code and BoltzTraP2 26.3.1"}, "notes": ["BoltzTraP2 interpolated the bands from 38 k-points that symmetry leaves distinct, and misses further points near the edges by about 3 meV.", "Each mass is that of one parabolic band with as many holes and the same conductivity or Seebeck coefficient.", "While one sign of carrier conducts, the coefficient depends on how the relaxation time changes with energy, and not on its length. The second set of values has scattering in proportion to the density of states, which in doped crystals missed measurements by more, nearly always falling short, and sometimes had the wrong sign.", "The highest power factor is sought among the dopings of 10¹⁷ to 10²¹ per cm³ that give the coefficient the carriers' own sign, and leave the Fermi level within 0.5 eV of the gap.", "Doping only moves the Fermi level in the static crystal's bands, which is crude at 10²¹ per cm³. Phonon drag and polarons are left out, and whether the crystal can be so doped or so heated isn't calculated.", "The remaining notes are on the crystal's structure and ground state.", "With spin–orbit coupling a gap in r²SCAN is usually too narrow, so it needn't be nearer the real one than the gap without."], "caution": "Some of these results are doubtful; see the notes after them.", "structure": {"cell": {"a": 10.543}, "sites": [["Bi", "16c", 0.0865, 0.0865, 0.0865], ["Ge", "12a", 0.375, 0, 0.25], ["O", "48e", 0.0383, 0.1237, 0.6804]], "relaxed_in": "r²SCAN", "starting_structure": "a measured one from the Crystallography Open Database"}, "values": {"net_doping_per_cm3": [1e+18, 1e+19, 1e+20, 1e+21], "seebeck_coefficient_microvolt_per_K": {"300 K": [662, 464, 270, 99], "600 K": [742, 544, 346, 153], "900 K": [780, 582, 384, 186]}, "seebeck_coefficient_with_scattering_by_density_of_states_microvolt_per_K": {"300 K": [597, 399, 204, 33], "600 K": [692, 494, 296, 110], "900 K": [746, 547, 350, 158]}, "conductivity_over_relaxation_time_1e18_per_ohm_m_s": {"300 K": [0.0083, 0.083, 0.8, 5.8], "600 K": [0.0046, 0.046, 0.45, 3.7], "900 K": [0.0031, 0.031, 0.31, 2.7]}, "fermi_level_below_the_valence_band_top_eV": {"300 K": [-0.14, -0.08, -0.02, 0.06], "600 K": [-0.35, -0.23, -0.11, 0.02], "900 K": [-0.58, -0.4, -0.22, -0.03]}, "conductivity_mass_in_electron_masses": {"300 K": [3.4, 3.4, 3.5, 4.9], "600 K": [6.1, 6.1, 6.3, 7.7], "900 K": [9.1, 9.1, 9.2, 11]}, "seebeck_mass_in_electron_masses": {"300 K": [3.7, 3.7, 3.7, 3.6], "600 K": [3.4, 3.4, 3.4, 3.1], "900 K": [3.1, 3.1, 3.0, 2.8]}, "highest_power_factor_over_relaxation_time_1e10_W_per_m_K2_s": {"300 K": 7.4, "600 K": 9.1, "900 K": 9.3}, "doping_at_that_power_factor_per_cm3": {"300 K": 4e+20, "600 K": 6e+20, "900 K": 9e+20}, "seebeck_coefficient_at_that_power_factor_microvolt_per_K": {"300 K": 170, "600 K": 194, "900 K": 196}, "gap_of_these_bands_eV": 3.71}, "ground_state": {"method": "r²SCAN", "program": "dft", "energy_above_hull_meV_per_atom": 0, "magnetic_order": "none"}, "notes_on_the_results": {"notes": ["The bands have a gap of 3.71 eV, against a gap of 4.18 eV without spin–orbit coupling.", "Within 0.3 eV of their top, the valence bands have maxima at H (one valley, shared by 2 bands), at Γ (one valley, 0.11 eV lower), at Γ (one valley, 0.14 eV lower) and at P (2 valleys, in one spin–orbit branch, 0.29 eV lower). Valleys with a barrier of under 15 meV between them count as one. Where the coupling parts the spins, a valley that is named for a point may lie beside it.", "The remaining notes are on the crystal's structure and ground state.", "The ground state's band edges weren't searched for again with spin–orbit coupling, so its gap with that may be too wide.", "Without spin–orbit coupling, a wide gap in r²SCAN of an oxide of Bi is typically within about 10% of the measured edge of absorption."], "on_the_method": {"known_error": "In our only tests with gaps over 1 eV in r²SCAN, on three oxides and TiCoSb, whose gaps reach 2.2 eV, it fell short of all 14 measured coefficients, typically by a third."}}, "run_times": {"this_property": ["r²SCAN+SOC single point with band energies, 4 runs (38 atoms, 3×3×3 k-mesh): from 47 s (bands at 8 k-points) to 2.8 min (bands at 47 k-points) on 16 vCPUs (AMD EPYC), summing to 5.3 min.", "BoltzTraP2, band interpolation and Boltzmann transport (38 atoms, 52 bands, 38 irreducible k-points): 9 s on 4 vCPUs (AMD EPYC).", "BoltzTraP2, band interpolation and search for valleys (38 atoms, 52 bands, 38 irreducible k-points): 3 s on 4 vCPUs (AMD EPYC).", "Together these used 86 vCPU-minutes."]}}